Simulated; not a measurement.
{"material": "amorphous Al₀.₈Ta₀.₂O₁.₂₄N₀.₃₁ on 4H-SiC", "family": "amorphous insulators on GaN and silicon carbide", "design": {"channel": "4H-SiC", "host": "Al", "guest": "Ta", "share": 0.2, "nitrogen": 0.2}, "what": "one cell of amorphous Al₀.₈Ta₀.₂O₁.₂₄N₀.₃₁", "formula": "Al37Ta9N14O57", "method": "Quenched from the melt with the learned potential PET-MAD, which also gave the vibrations, and relaxed with its cell in r²SCAN (our DFT code). The gap with vibrations is from one snapshot, so its difference from the gap at rest is noisy. A gap is at Γ. It passes over one filled level for every 20 anions, and up to as many empty ones that are spread over fewer than ten atoms. The optical permittivity is from r²SCAN in VASP.", "check_against_measurements": {"summary": "Barriers for holes were compared with 18 photoemission values from three groups, mostly of simple oxides on GaN. A change of insulator within one group's values was 0.63 eV off, against 1.03 eV for predicting no change, but among the metal oxides alone it was hardly better than predicting no change. Barriers for electrons failed the same check (1.6 eV off, no better than no change), and oxynitrides, the interface's own dipole and the other properties are unchecked.", "properties": {"barrier for holes": {"bar": "missed, with an error in a change of 0.63 eV, where 0.5 was allowed and predicting no change gives 1.03", "least_change_taken_as_resolved": "0.65 eV"}}, "failed": {"barrier for electrons": "an error in a change of 1.63 eV, against a bar of 0.50 and 1.60 for predicting no change"}}, "known_limit": "Against 12 measured cases on GaN and SiC, ten of this method's conduction edges were within about 0.8 eV, as often high as low. MgO's was about 3 eV too low, and that of an oxide of Al and Ti 1.5 eV too high. So a change in the barrier for electrons between insulators was no better than predicting none.", "caveats": ["By our own rule, a cell is partly crystallised if its cations' strongest Bragg peak is over half a perfect crystal's. Glassy ones have 0.15 to 0.4 of it, and some lie between.", "The hybrid's gaps of these glasses can miss those of real films by about 2 eV either way. Silica's is 9.9 eV against a measured 8.9 (Afanas'ev and Stesmans, 2000), and MgO's barriers on GaN are 2.3 eV for holes and 0.1 for electrons, against a measured 1.2 and 2.8 (Supardan and colleagues, 2019)."], "quench_ps": 13.8, "partly_crystallised": false, "gap_ev": {"r2scan": 3.383, "hse06": 4.328, "dielectric_dependent_pbe0": 5.42, "dielectric_dependent_pbe0_with_vibrations": 5.294}, "cations": {"Al": {"anions_around": 4.595, "median_bond_angstrom": 1.83}, "Ta": {"anions_around": 5.667, "median_bond_angstrom": 2.023}}, "largest_force_left_ev_angstrom": 0.04, "structure_from_learned_potential": {"lattice_angstrom": [[11.203, 0.0, 0.0], [0.0, 11.203, 0.0], [0.0, 0.0, 11.203]], "sites_fractional": [["N", 0.6258, 0.1086, 0.0109], ["O", 0.7453, 0.1016, 0.7662], ["N", 0.3189, 0.7652, 0.353], ["O", 0.9482, 0.6755, 0.0534], ["N", 0.3485, 0.0308, 0.467], ["O", 0.686, 0.6569, 0.7229], ["O", 0.2469, 0.4519, 0.5193], ["Al", 0.944, 0.3306, 0.7475], ["O", 0.0793, 0.393, 0.2853], ["O", 0.7871, 0.586, 0.9146], ["O", 0.4509, 0.5294, 0.4204], ["N", 0.4419, 0.5439, 0.6694], ["O", 0.574, 0.9423, 0.192], ["N", 0.5156, 0.0825, 0.795], ["Al", 0.3102, 0.4366, 0.1574], ["O", 0.2706, 0.1568, 0.9253], ["Al", 0.9384, 0.9365, 0.8424], ["Al", 0.1806, 0.9004, 0.7616], ["O", 0.0575, 0.1696, 0.1312], ["Ta", 0.7749, 0.1603, 0.3793], ["O", 0.1374, 0.5838, 0.9567], ["Al", 0.9446, 0.6807, 0.4115], ["Ta", 0.2713, 0.8828, 0.4748], ["Al", 0.3011, 0.8669, 0.0193], ["Al", 0.341, 0.0904, 0.6275], ["Ta", 0.5707, 0.108, 0.1744], ["Al", 0.4783, 0.1499, 0.4424], ["O", 0.4614, 0.4663, 0.1349], ["O", 0.5576, 0.7064, 0.2847], ["Al", 0.4541, 0.9337, 0.8042], ["Al", 0.8563, 0.523, 0.0556], ["Al", 0.207, 0.3677, 0.3953], ["O", 0.152, 0.2323, 0.445], ["O", 0.5777, 0.497, 0.8845], ["Ta", 0.5437, 0.4298, 0.5681], ["Ta", 0.1609, 0.4127, 0.923], ["Al", 0.9229, 0.0731, 0.1205], ["O", 0.143, 0.6034, 0.7011], ["N", 0.2874, 0.4209, 0.8116], ["O", 0.3312, 0.3664, 0.2944], ["Al", 0.5703, 0.7952, 0.151], ["O", 0.6031, 0.1059, 0.3597], ["Al", 0.0994, 0.2443, 0.5855], ["N", 0.7006, 0.4872, 0.5873], ["N", 0.4092, 0.1405, 0.1297], ["Al", 0.7201, 0.6213, 0.2811], ["O", 0.1442, 0.9369, 0.3509], ["O", 0.322, 0.9606, 0.7174], ["O", 0.7874, 0.6691, 0.4154], ["Al", 0.7317, 0.3892, 0.2286], ["Al", 0.984, 0.9517, 0.3666], ["Al", 0.2428, 0.1495, 0.0844], ["Al", 0.1533, 0.1542, 0.8235], ["O", 0.5325, 0.8012, 0.7861], ["N", 0.2151, 0.3389, 0.0676], ["O", 0.0285, 0.8012, 0.7904], ["O", 0.7216, 0.4169, 0.0666], ["Al", 0.0051, 0.5375, 0.6232], ["O", 0.2294, 0.5715, 0.1787], ["O", 0.9611, 0.1941, 0.6569], ["Al", 0.2711, 0.5042, 0.6613], ["Al", 0.2987, 0.7111, 0.2033], ["O", 0.5966, 0.7311, 0.0118], ["O", 0.9066, 0.951, 0.6783], ["O", 0.1441, 0.8692, 0.6047], ["O", 0.6331, 0.4885, 0.3052], ["Al", 0.9827, 0.8243, 0.6211], ["Al", 0.7399, 0.0422, 0.9127], ["O", 0.9905, 0.534, 0.4596], ["O", 0.7973, 0.3243, 0.8152], ["O", 0.3881, 0.7751, 0.5698], ["O", 0.0098, 0.6991, 0.2662], ["O", 0.5973, 0.718, 0.5339], ["Al", 0.5693, 0.4157, 0.0279], ["O", 0.795, 0.1126, 0.2116], ["Al", 0.0863, 0.6371, 0.1219], ["O", 0.0891, 0.0121, 0.8291], ["Al", 0.6134, 0.169, 0.6904], ["N", 0.5721, 0.3363, 0.7094], ["O", 0.5979, 0.2893, 0.2126], ["Ta", 0.4608, 0.1395, 0.9451], ["O", 0.9016, 0.4892, 0.7347], ["O", 0.4007, 0.7799, 0.1118], ["O", 0.2173, 0.99, 0.0958], ["Ta", 0.6945, 0.7334, 0.8826], ["O", 0.7227, 0.1532, 0.5561], ["Al", 0.7459, 0.6482, 0.5674], ["O", 0.9897, 0.4258, 0.043], ["N", 0.8468, 0.5183, 0.2249], ["Al", 0.1261, 0.912, 0.1941], ["O", 0.062, 0.3856, 0.6432], ["Al", 0.8978, 0.7755, 0.1674], ["O", 0.8938, 0.0544, 0.9655], ["O", 0.9112, 0.6805, 0.6079], ["N", 0.828, 0.3152, 0.357], ["O", 0.9055, 0.0665, 0.4378], ["O", 0.2366, 0.8002, 0.8771], ["O", 0.4802, 0.1525, 0.5963], ["Al", 0.844, 0.0904, 0.6404], ["Al", 0.5102, 0.6986, 0.6698], ["Al", 0.4982, 0.3998, 0.2971], ["Al", 0.0627, 0.3271, 0.1433], ["O", 0.407, 0.9568, 0.9501], ["Al", 0.9361, 0.4413, 0.34], ["O", 0.4768, 0.3131, 0.9401], ["N", 0.7834, 0.8754, 0.8871], ["Ta", 0.4639, 0.6912, 0.422], ["O", 0.0623, 0.284, 0.8552], ["O", 0.212, 0.1709, 0.6765], ["O", 0.7462, 0.7508, 0.1868], ["Ta", 0.722, 0.466, 0.7724], ["Al", 0.457, 0.4171, 0.8089], ["O", 0.1749, 0.7782, 0.1219], ["N", 0.9629, 0.93, 0.1977], ["Al", 0.1287, 0.6862, 0.8384], ["O", 0.508, 0.311, 0.4376], ["O", 0.9628, 0.8312, 0.4605]]}, "structure_after_r2scan": {"lattice_angstrom": [[10.787, 0.096, -0.097], [0.096, 11.279, -0.033], [-0.097, -0.033, 11.463]], "sites_fractional": [["N", 0.6372, 0.1137, 0.0236], ["O", 0.7671, 0.1161, 0.7609], ["N", 0.3147, 0.7672, 0.3497], ["O", 0.9388, 0.6777, 0.0567], ["N", 0.3495, 0.0259, 0.4731], ["O", 0.6878, 0.6504, 0.7219], ["O", 0.2846, 0.4141, 0.531], ["Al", 0.9422, 0.3356, 0.7424], ["O", 0.0908, 0.3911, 0.2855], ["O", 0.7894, 0.5797, 0.909], ["O", 0.4482, 0.5315, 0.4209], ["N", 0.4253, 0.544, 0.6769], ["O", 0.578, 0.9389, 0.1896], ["N", 0.549, 0.0717, 0.8125], ["Al", 0.3116, 0.4341, 0.16], ["O", 0.2704, 0.1556, 0.9268], ["Al", 0.9299, 0.9448, 0.8321], ["Al", 0.1796, 0.9019, 0.7611], ["O", 0.0532, 0.1715, 0.1275], ["Ta", 0.77, 0.1727, 0.3795], ["O", 0.1324, 0.5874, 0.9529], ["Al", 0.9457, 0.6833, 0.408], ["Ta", 0.2641, 0.8832, 0.4709], ["Al", 0.303, 0.8688, 0.0177], ["Al", 0.3383, 0.0827, 0.6276], ["Ta", 0.5769, 0.1026, 0.1803], ["Al", 0.4841, 0.1407, 0.4562], ["O", 0.4663, 0.4571, 0.1339], ["O", 0.551, 0.7005, 0.2817], ["Al", 0.4636, 0.9335, 0.8117], ["Al", 0.8516, 0.5247, 0.0547], ["Al", 0.2207, 0.3561, 0.397], ["O", 0.1517, 0.2299, 0.4459], ["O", 0.5691, 0.5021, 0.8849], ["Ta", 0.5163, 0.4256, 0.5734], ["Ta", 0.1545, 0.4131, 0.9306], ["Al", 0.9146, 0.0716, 0.1151], ["O", 0.1412, 0.6086, 0.6998], ["N", 0.2796, 0.4169, 0.8194], ["O", 0.3384, 0.3632, 0.2929], ["Al", 0.5759, 0.7915, 0.1517], ["O", 0.5999, 0.0923, 0.3637], ["Al", 0.1103, 0.2549, 0.5852], ["N", 0.6766, 0.4879, 0.5837], ["N", 0.4116, 0.1422, 0.1261], ["Al", 0.7183, 0.6162, 0.283], ["O", 0.141, 0.9443, 0.3468], ["O", 0.3272, 0.9641, 0.7258], ["O", 0.7845, 0.6587, 0.418], ["Al", 0.739, 0.3883, 0.2294], ["Al", 0.9749, 0.9544, 0.3628], ["Al", 0.2388, 0.1492, 0.0808], ["Al", 0.1536, 0.1574, 0.8213], ["O", 0.5245, 0.7915, 0.7878], ["N", 0.2164, 0.336, 0.0697], ["O", 0.0273, 0.8065, 0.7841], ["O", 0.7207, 0.4145, 0.0708], ["Al", 0.0043, 0.546, 0.6196], ["O", 0.2326, 0.5731, 0.1746], ["O", 0.9645, 0.2118, 0.6442], ["Al", 0.2529, 0.4849, 0.6675], ["Al", 0.3034, 0.7124, 0.201], ["O", 0.6099, 0.7333, 0.0133], ["O", 0.9048, 0.957, 0.6677], ["O", 0.1437, 0.8742, 0.6037], ["O", 0.6342, 0.4843, 0.3045], ["Al", 0.9787, 0.8283, 0.6153], ["Al", 0.7226, 0.0466, 0.8968], ["O", 0.0039, 0.5397, 0.4587], ["O", 0.7989, 0.3351, 0.8191], ["O", 0.3758, 0.7706, 0.5654], ["O", 0.0107, 0.7007, 0.2662], ["O", 0.5923, 0.723, 0.5403], ["Al", 0.568, 0.4205, 0.0209], ["O", 0.7968, 0.116, 0.2187], ["Al", 0.086, 0.64, 0.1178], ["O", 0.0854, 0.0183, 0.8207], ["Al", 0.6199, 0.1732, 0.6969], ["N", 0.5647, 0.3363, 0.7151], ["O", 0.6144, 0.277, 0.2378], ["Ta", 0.4692, 0.1392, 0.9531], ["O", 0.8916, 0.484, 0.7081], ["O", 0.4047, 0.7801, 0.1095], ["O", 0.2161, 0.9903, 0.094], ["Ta", 0.6929, 0.7337, 0.8764], ["O", 0.7207, 0.1672, 0.5536], ["Al", 0.7401, 0.6427, 0.5673], ["O", 0.9895, 0.4276, 0.0437], ["N", 0.8526, 0.5174, 0.2238], ["Al", 0.1256, 0.9147, 0.1929], ["O", 0.087, 0.3995, 0.6462], ["Al", 0.8957, 0.7776, 0.1706], ["O", 0.8868, 0.0457, 0.9635], ["O", 0.9085, 0.6847, 0.6048], ["N", 0.8399, 0.3201, 0.3592], ["O", 0.9, 0.0685, 0.4416], ["O", 0.2379, 0.8033, 0.8784], ["O", 0.4837, 0.142, 0.6087], ["Al", 0.8521, 0.0992, 0.6258], ["Al", 0.4947, 0.6953, 0.6687], ["Al", 0.5059, 0.3882, 0.3047], ["Al", 0.0611, 0.3276, 0.1457], ["O", 0.4135, 0.9579, 0.9529], ["Al", 0.946, 0.4452, 0.3412], ["O", 0.4814, 0.311, 0.9385], ["N", 0.7719, 0.8788, 0.8664], ["Ta", 0.4639, 0.6914, 0.4215], ["O", 0.0584, 0.2874, 0.8518], ["O", 0.2162, 0.1746, 0.6793], ["O", 0.743, 0.7489, 0.1981], ["Ta", 0.7104, 0.4674, 0.7666], ["Al", 0.4502, 0.4159, 0.8128], ["O", 0.1729, 0.7801, 0.1204], ["N", 0.956, 0.9313, 0.1965], ["Al", 0.1296, 0.6891, 0.8361], ["O", 0.5052, 0.3009, 0.4438], ["O", 0.9602, 0.8328, 0.4559]]}, "run_times": ["r²SCAN and HSE06 on the channel's crystal in our DFT code (8 atoms): 8 s on 16 vCPUs (Intel Xeon).", "melt, quench and vibrations of the glass with PET-MAD, 6 runs (117 atoms): 1,070 to 2,501 s each on 4 vCPUs (AMD EPYC, Intel Xeon).", "r²SCAN relaxation of the glass in our DFT code, 6 runs (117 atoms): 149 to 456 s each on 16 vCPUs (Intel Xeon).", "levels of the glass in our DFT code, once with HSE06 and twice with dielectric-dependent PBE0, 6 runs (117 atoms): 219 to 464 s each on 16 vCPUs (Intel Xeon).", "melt and quench of the insulator on the channel with PET-MAD, 10 runs (291 atoms): 753 to 1,647 s each on 16 vCPUs (AMD EPYC, Intel Xeon).", "r²SCAN relaxation of the stack in our DFT code, 10 runs (387 atoms): 202 to 472 s each on 16 vCPUs (Intel Xeon)."]}